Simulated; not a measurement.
{"formula": "Tm2ZnS4", "space_group": "Pnma", "property": "the gap and the moments in a hybrid functional", "method": {"name": "a hybrid functional, starting from the crystal as relaxed in r²SCAN", "program": "dft", "settings": {"hybrid": "PBE0"}, "run_in": "PBE0", "as_run": ["The DFT code calculated the crystal as relaxed in r²SCAN, with no atom moved, in PBE0, which has 25% exact exchange at every range, with the rest of exchange and correlation from PBE."], "in_general": "Bands and any moments are made self-consistent in the hybrid from the ground state's magnetic order, with atoms held and without spin–orbit coupling. The less a crystal screens, the more exact exchange it needs. In our tests against 125 nonmagnetic solids' measured gaps, HSE06 was mostly nearer where PBE0 gave under 5 eV, which averaged 0.5 too wide. PBE0 was nearer above. Beyond 6.5 eV both fell short. The DFT code gives the levels and the moments, and our own scripts find the band edges among them.", "caveats": ["The 4f electrons of Tm are held in the core, so these bands lack their levels, some of which may really lie inside a gap.", "Our PAW files hold the 4f electrons of Tm in the core, as those of a trivalent ion, so its 4f moments and levels are left out unless a method treats that shell by name."]}, "notes": ["The DFT code calculated the crystal as relaxed in r²SCAN, with no atom moved, in PBE0, which has 25% exact exchange at every range, with the rest of exchange and correlation from PBE.", "The 4f electrons of Tm are held in the core, so these bands lack their levels, some of which may really lie inside a gap."], "structure": {"cell": {"a": 13.311, "b": 7.748, "c": 6.253}, "sites": [["Tm", "4a", 0, 0, 0], ["Tm", "4c", 0.2345, 0.25, 0.4962], ["Zn", "4c", 0.4084, 0.25, 0.912], ["S", "4c", 0.0707, 0.25, 0.7442], ["S", "4c", 0.4099, 0.25, 0.2761], ["S", "8d", 0.1681, 0.5121, 0.2436]], "relaxed_in": "r²SCAN", "starting_structure": "a measured one from the Crystallography Open Database"}, "values": {"band_gap_by_PBE0_in_eV": 4.07}, "notes_on_the_results": {"notes": ["Band gap (PBE0): 4.07 eV, direct, at Γ. r²SCAN's own gap is 2.78 eV, and direct."]}, "run_times": {"this_calculation": ["PBE0 single point with band energies (28 atoms, 18 k-points, bands at 5 k-points): 3.5 min on 32 vCPUs (AMD EPYC)."]}}